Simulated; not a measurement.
{"formula": "MnBrF", "space_group": "P2_1/m", "property": "magnetocrystalline anisotropy and orbital moments", "method": {"name": "r²SCAN with spin–orbit coupling, in the projected form, by second variation", "program": "dft", "known_error": "On insulators with first-row d³ or high-spin d⁵ ions in our tests, it missed the measured anisotropy by up to 0.35 meV per magnetic atom. On eight of those in the DFT code, second variation missed by up to 0.13 meV, which was half of that crystal's measured value, and gave the wrong sign for one with a tiny anisotropy. r²SCAN has no unique form for spins that can tilt. On 60 random magnets with small cells, in the DFT code but with older PAW data and coarser k-meshes, the spin–orbit part in its multicollinear form, which we trust less, differed from the projected form's by a median of 21%, and had the other sign for 6. In the projected form, second variation came within 10% of self-consistent runs for 56 of the 58 of those that had both."}, "notes": ["These values belong to the calculated collinear order, which may well not be the real one, and another order would have others.", "The anisotropy is for 0 K, and includes the dipolar energy. We haven't tested the orbital moments against measurements.", "The remaining notes are on the crystal's structure and ground state.", "In our tests on five chlorides and bromides, the gap in r²SCAN with a U was up to 1.5 eV too narrow. We have tested no fluoride, whose gap may be several eV too narrow.", "r²SCAN+U+rVV10 can choose the wrong magnetic order, or give one to a crystal that really has none."], "caution": "Some of these results are doubtful; see the notes after them.", "structure": {"cell": {"a": 5.931, "b": 3.627, "c": 6.157, "beta": 111}, "sites": [["Mn", "2e", 0.2357, 0.25, 0.4943], ["Br", "2e", 0.6827, 0.25, 0.7953], ["F", "2e", 0.8545, 0.25, 0.3674]], "relaxed_in": "r²SCAN+U+rVV10 (U = 1.7 eV on Mn)", "starting_structure": "a calculated one from the Alexandria database"}, "values": {"anisotropy_constant_MJ_per_m3": 0.26, "anisotropy_energy_meV_per_magnetic_atom": 0.1, "easy_axis": "b", "hard_axis": "[1 0 0.61]", "direction_is_clear_of_the_known_error": false, "orbital_moments_μB": {"spins along b": {"Mn": 0.007}, "spins along [−0.37 0 1]": {"Mn": 0.007}}}, "ground_state": {"method": "r²SCAN+U+rVV10", "program": "dft", "energy_above_hull_meV_per_atom": 55, "magnetic_order": "antiferromagnetic"}, "notes_on_the_results": {"notes": ["In the calculated order, spins are parallel out to 3.35 Å, and opposed in all of the Mn–Mn pairs at 3.60 Å and in none at 3.63 Å. The real crystal's pattern can be another.", "Spin–orbit coupling is added to the collinear state by second variation. In r²SCAN the spin moments within atomic spheres are Mn ±4.18, F ±0.10 μB. This calculation leaves out the U, so its moments and gap differ from the ground state's. Without spin–orbit coupling, and on a rough k-mesh, the gap is about 3.5 eV.", "The easiest direction comes out as b. Spins along [−0.37 0 1] cost 0.101 meV per magnetic atom more, and along [1 0 0.61], the hardest, 0.218. The barrier between the first two is K = 0.261 MJ/m³. In our tests on insulators semilocal functionals have missed by as much as this K, so which direction is easiest is in some doubt.", "In meV per magnetic atom, the energy along [−0.37 0 1] less that along b is made of +0.020 from spin–orbit coupling in second variation and +0.081 from the dipolar fields between the atoms (without a sample's shape). Half the change in each element's spin–orbit energy is Mn +0.030, Br −0.005, F −0.004. That splits what two elements cause together equally between them, and would add up to the first part if second order were exact.", "Orbital moments are means over a site's atoms, projected on orthogonalised (Löwdin) atomic orbitals, in second variation, and positive where parallel to the atom's spin.", "The dipolar part is summed over the spin density of the run without spin–orbit coupling. It leaves out each atom's field on itself, taking an atom to be all the points that lie nearest to it. With touching spheres as the atoms, it would be +0.071 meV per magnetic atom, in place of +0.081.", "In its projected form, r²SCAN sees the spin density only along the direction that is being tested, so a tilt of the spins away from that direction has no exchange field.", "The finest k-mesh has 320 points, with a smearing of 0.05 eV. The directions are compared by their free energies at that smearing. The PAW data and the cutoff, of 627 eV, are the defaults of the DFT code."]}, "run_times": {"this_property": ["r²SCAN single point (12 atoms, 40 k-points, spin-polarised): 18 s on 4 vCPUs (Intel Xeon).", "NumPy and SciPy, dipolar sum over the spin density: 15 s on 4 vCPUs (Intel Xeon).", "r²SCAN single point with force-theorem magnetic anisotropy, continued from the converged state, 2 runs (12 atoms, 40 k-points, spin-polarised): 1.7 min and 5.7 min (320-point k-mesh for the non-self-consistent bands) on 4 vCPUs (Intel Xeon).", "Together these used 32 vCPU-minutes."]}}